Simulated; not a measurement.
{"fragment": "NH", "formula": "HN", "face": "γ-TiAl(110)", "about": "Part of a network of reactions for the thermal atomic layer deposition of TiAl on itself. The slab was cut from the crystal at rev-vdW-DF2's lattice (a = 2.808, c = 4.064 Å), and is 8.4 Å thick, with its lowest 57% of atoms held and Al outermost. Its indices are those of the usual four-atom cell, whose a is √2 times that one. In rev-vdW-DF2 it had the lowest surface energy, by only 1 to 3%, of 8 endings of 5 low-index faces that aren't polar, each in its smallest cell, at chemical potentials midway between those of the film's equilibria with its two neighbouring solids. In rev-vdW-DF2's tests of this slab with Cl, CO and an adatom, a finer k-mesh than the energies' moved an energy of adsorption by up to 0.02 eV (1.3%), a wider cell (where the site was the same) by 0.02 eV (1.4%), and more held layers by 0.09 eV (6.0%), where the percentages are of those energies' mean size. The film is taken to be this form of the crystal, though it may grow in another, or be amorphous. The clean slab has no moment in rev-vdW-DF2, but r²SCAN+rVV10 has a magnetic state that is 5 meV an atom lower, which isn't used.", "method": "Plane-wave PAW DFT. rev-vdW-DF2 made the structures and vibrations, from starts that learned potentials proposed, and r²SCAN+rVV10, optB88-vdW and RPBE are single points on those structures. optB88-vdW is close kin to rev-vdW-DF2, so their agreement shows little, and RPBE has no dispersion, so it binds large fragments too weakly. A star marks what is adsorbed. Each fragment is alone in its cell on a clean face, where a film that grows is crowded and rough. Energies are electronic, with no zero-point energy unless they say so. The slab is Al48Ti36, with its lowest 48 atoms held, in a cell of 1.37 nm² by 22.5 Å, with a dipole correction. Its k-mesh is 2×2 shifted for structures and 3×3 for energies, which are extrapolated from a Gaussian smearing of 0.2 eV. Each energy had a search for lower electronic states. rev-vdW-DF2's also tested for a magnet, and the other methods have spin only where it found one. Free molecules and solids were relaxed in rev-vdW-DF2 too, in cells and meshes of their own, and each method has one cutoff for them and the slab. Atoms count as bonded within 1.22 times the sum of their covalent radii plus 0.1 Å, and hollows of different stacking aren't told apart. Wavenumbers are with the slab held still, so by the reduced mass the stretch of a bond to one of its atoms is too low, by up to about half where that atom is much the lighter.", "search": "The learned potential PET-MAD relaxed 32 starts, which were made by docking it at random sites. It then tried 16 changes to the lowest. Another learned potential relaxed 48 more starts. DFT relaxed 2 of the proposed structures.", "known_errors": ["Against 9 binding energies of H, O and small molecules on Ru, Rh and Ir, derived from measurements, the mean absolute error was 0.33 eV (29% of the mean size) in rev-vdW-DF2, 0.49 (43%) in r²SCAN+rVV10, 0.33 (29%) in optB88-vdW and 0.29 (25%) in RPBE. In rev-vdW-DF2, all of them were too strong. RPBE's error is mostly that of NH₃ and two alkanes, which it binds too weakly or not at all. In rev-vdW-DF2, 7 differences between them of over 0.2 eV (0.61 on average) were 25% off, and 100% had the right sign. So rev-vdW-DF2 missed our pass mark (0.2 eV and 25%, with differences under 50% off and 85% right in sign). Trends between faces are barely tested. No measured case had a halogen, a precursor or a large ligand, or was on Mo or a compound.", "A random 75 early fragments were searched again, about three times as hard and from another seed. In rev-vdW-DF2 that found a state over 0.1 eV lower (3% of a mean formation energy) in 6 of them, by at most 0.8 eV. The larger ones among them had had about 50 to 65 starts on PET-MAD, where later ones have 112."], "formation_energy_eV": {"reaction": "NH3(g) → NH* + H2(g)", "rev-vdW-DF2": -1.08, "r²SCAN+rVV10": -1.08, "optB88-vdW": -1.16, "RPBE": -0.51, "range": "0.65 eV, 68% of their mean size (0.08 eV without RPBE)", "signs": "agree"}, "in_rev-vdW-DF2": {"bonded": "N to 2 Al and 2 Ti", "bonds_to_the_slab_Å": {"N1–Al(s)": [2.06, 2.06], "N1–Ti(s)": [2.12, 2.12]}, "own_bonds_Å": {"N1–H2": 1.03}, "bader_charge_e": -1.52, "bader_charges_e": {"N1": -1.87, "H2": 0.35}, "work_function_eV": {"clean": 4.29, "with_it": 4.12}, "d_band_centre_of_the_bonded_atoms_when_clean_eV": 1.13, "largest_move_of_a_slab_atom_Å": 0.06, "wavenumbers_cm-1": "290 360 432 577 846 3328", "poses_and_their_eV_above_it_on_the_structures_mesh": [["N to 2 Al and 2 Ti", 0.0], ["N to 2 Al and 1 Ti", 0.19]], "structure_Å": "N1 0.00 0.00 0.25; H2 0.00 0.00 1.28; Ti(s) 0.00 -1.43 -1.31; Ti(s) 0.00 1.43 -1.31; Al(s) -2.05 0.00 0.05; Al(s) 2.05 0.00 0.05"}, "run_times": ["a search for a fragment's poses with the learned potential PET-MAD (86 atoms): 223 s on 16 vCPUs (Intel Xeon).", "relaxations with a learned potential, and not DFT (86 atoms): 4 s on one shared H100.", "rev-vdW-DF2 relaxation of a slab, 3 runs (84 to 86 atoms): 24 to 74 s each on 16 vCPUs (AMD EPYC, Intel Xeon).", "rev-vdW-DF2 single point on a slab, with a search for lower electronic states, 3 runs (84 to 86 atoms): 16 to 269 s each on 16 vCPUs (AMD EPYC).", "r²SCAN+rVV10 single point on a slab, with a search for lower electronic states, 2 runs (84 to 86 atoms): 80 to 180 s each on 16 vCPUs (AMD EPYC, Intel Xeon).", "optB88-vdW single point on a slab, with a search for lower electronic states, 2 runs (84 to 86 atoms): 35 to 53 s each on 16 vCPUs (AMD EPYC, Intel Xeon).", "RPBE single point on a slab, with a search for lower electronic states, 2 runs (84 to 86 atoms): 23 to 46 s each on 16 vCPUs (AMD EPYC, Intel Xeon).", "rev-vdW-DF2 force constants of an adsorbate by finite differences in the DFT code (86 atoms): 383 s on 16 vCPUs (Intel Xeon)."]}